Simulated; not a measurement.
{"formula": "Zr2SbP", "space_group": "P6_3/mmc", "property": "optical response and colour of a metal", "method": {"name": "r²SCAN", "program": "dft", "known_error": "In our tests on 21 metals, its reflectance near 633 nm missed the measured one by 4 percentage points in the median, but by 19 to 28 in copper, TiN and AuAl₂, and in an earlier test by 38 in VN."}, "notes": ["The spectrum is that of independent particles, without local fields or spin–orbit coupling. The free electrons' damping isn't calculated, but taken as 0.1 eV. The transitions between bands are smeared by 0.1 eV, and their lifetimes, which would smooth peaks and dips, are left out.", "A reflectance is a flat surface's at normal incidence, and the colour is that of its mirror reflection in daylight. They and ε are means over polarisations. The film is free-standing and has that mean ε, and the sunlight is AM1.5G. The sphere is far smaller than the wavelength, and a value for a range is a mean over photon energy. The dip is the lowest clear local minimum from 390 to 750 nm, and its place is only rough.", "The lowest plasmon is taken as the first energy at which ε₁ rises through zero with an ε₂ under 2, or under 5 if that zero is sharp. The strongest peak of energy loss can lie far higher. Over 8 eV ε₁ often grazes zero, so the plasmon can be many eV wide, and another zero could have counted. Its energy hasn't been tested against measurement."], "values": {"unscreened_plasma_energy_of_free_electrons_eV": 2.52, "least_unscreened_plasma_energy_over_polarisations_eV": 2.3, "polarisation_of_plasmon_and_onset": "across c", "lowest_plasmon_eV": 18.01, "interband_onset_eV": null, "reflectance_percent": {"450 nm": 44, "550 nm": 46, "633 nm": 45, "650 nm": 45}, "permittivity_at_633_nm": {"ε1": 5.4, "ε2": 16}, "dip_in_reflectance": {"wavelength_nm": 470, "reflectance_percent": 43}, "interband_ε2": {"0.5 eV": 56, "0.75 eV": 41, "1 eV": 33, "1.25 eV": 28, "1.5 eV": 22, "2 eV": 17, "3 eV": 19, "5 eV": 8.9}, "colour_CIELAB": {"L*": 73, "a*": 0, "b*": 1, "C*": 1}, "sunlight_absorbed_by_an_opaque_piece_percent": 48, "daylight_through_a_10_nm_film_percent": 28, "width_of_hyperbolic_range_eV": 0.0, "absorption_of_a_small_sphere_in_water_um2_per_um3": {"400 to 700 nm": 12, "700 to 1350 nm": 5.9}, "mean_interband_ε2_from_800_to_2500_nm": 34}, "structure": {"cell": {"a": 3.843, "c": 13.326}, "sites": [["Zr", "4f", "1/3", "2/3", 0.6029], ["Sb", "2c", "1/3", "2/3", 0.25], ["P", "2a", 0, 0, 0]], "relaxed_in": "r²SCAN", "starting_structure": "a calculated one from the Materials Project"}, "ground_state": {"method": "r²SCAN", "program": "dft", "energy_above_hull_meV_per_atom": 0, "magnetic_order": "none"}, "notes_on_the_results": {"notes": ["The free electrons' plasma energy is 2.52 eV (2.6 across c and 2.3 along c). The plasmon is given for light polarised across c, where the crystal conducts best. That polarisation's ε₁ first rises through zero at 0.78 eV, but with an ε₂ of 39 that is too damped to count as a plasmon. The lowest zero that is sharp, or has little loss, is the plasmon at 18.01 eV.", "Up to 8 eV, the mean ε₂ of the transitions between bands has local peaks of 19 at 3.0 eV and 9.8 at 6.7 eV. For light polarised across c, the ε₂ of the transitions between bands is already over 1 at 0.3 eV, the lowest energy that is looked at, so no onset is given. A clear window, in which it stays under 1 just above the plasmon, is looked for only where the plasmon lies under 5 eV.", "At 633 nm, by axis, ε is 5.1 + 13i across c and 6.1 + 23i along c. Depending on the polarisation, it reflects 42% across c and 53% along c, a contrast of 11 points.", "The absorption of a small sphere of it in water has no strong, clear peak between 0.5 and 5 eV, but rises to 55 μm² per μm³ by 5 eV. The sphere's plasmon needs ε₁ near −3.5 and a small ε₂.", "From 4.33 eV to 4.93 eV, ε₁ is negative for one polarisation and positive for another, and that is the widest of several such stretches. But to count as hyperbolic it has to be larger in size than ε₂ in both, and no such range is 0.05 eV wide. Within that stretch it comes nearest at 4.56 eV, where ε is −0.85 + 8.5i across c and 0.81 + 9.7i along c."]}, "run_times": {"this_property": ["r²SCAN single point with independent-particle optics (8 atoms, 484 k-points, 69 empty bands): 19 min on 4 vCPUs (Intel Xeon)."]}}